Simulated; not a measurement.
{"formula": "CeEuCr2O6", "space_group": "Imm2", "property": "band gap", "method": {"name": "HSE06, without phonons or spin–orbit coupling", "program": "dft", "known_error": "In our tests on 44 magnetic insulators of 3d metals, HSE06 missed the measured gap, mostly an edge of absorption, by 0.7 eV on average, and was usually too wide."}, "notes": ["The least direct gap is taken within one spin.", "HSE06 can hold up moments and open a false gap in a compound that is really a metal, as many with one d electron or a mixed valence are.", "HSE06 with spin–orbit coupling isn't set up here for magnets.", "Spin–orbit coupling, which is left out, splits a partly filled f shell, and may change this gap markedly.", "Coordinates of k are in the reciprocal axes of the conventional cell.", "The remaining notes are on the crystal's structure and ground state.", "r²SCAN can make the volume of a compound of divalent Eu 5% too small. It also binds trivalent Eu too weakly, by about 0.6 eV for each Eu atom beyond its usual error, in our test against measurement.", "r²SCAN+U can choose the wrong magnetic order, or give one to a crystal that really has none."], "caution": "Some of these results are doubtful; see the notes after them.", "structure": {"cell": {"a": 5.406, "b": 7.678, "c": 5.493}, "sites": [["Ce", "2a", 0, 0, 0], ["Eu", "2b", 0, 0.5, 0.0221], ["Cr", "4d", 0, 0.2507, 0.5109], ["O", "2a", 0, 0, 0.4178], ["O", "2b", 0, 0.5, 0.5951], ["O", "8e", 0.2476, 0.2004, 0.763]], "relaxed_in": "r²SCAN+U (U = 1 eV on Ce and 1 eV on Cr)", "starting_structure": "a calculated one, made by putting other elements into a structure from the Materials Project or the Crystallography Open Database and relaxing it with the learned potential PET-OMat"}, "values": {"band_gap_eV": 0.3, "gap_type": "indirect", "valence_top_at": "Γ", "conduction_bottom_at": "zone-boundary point k = (0, 1, 0)", "least_direct_gap_eV": 0.36, "least_direct_gap_at": "zone-boundary point k = (0, 1, 0)", "band_gap_with_spin_orbit_eV": null, "sizes_of_the_largest_moments_within_atomic_spheres_μB": {"Eu": 5.97, "Cr": 2.39, "Ce": 0.89}}, "ground_state": {"method": "r²SCAN+U", "program": "dft", "energy_above_hull_meV_per_atom": 7, "band_gap_eV": 0.0, "magnetic_order": "ferrimagnetic", "kind_of_order_is_decided_in_this_method": false}, "notes_on_the_results": {"notes": ["Both edges belong to the majority spin.", "HSE06's state is the lower of two that were found with the d or f orbitals filled differently, by 31 meV per atom.", "The remaining notes are on the crystal's structure and ground state.", "Its Eu has a moment of about 6 μB, which marks it as trivalent, or nearly so. The real trivalent ion has no moment in its ground state, since its orbital moment, which is left out here, cancels its spin. r²SCAN+U also puts its one empty majority-spin 4f level at or just above the Fermi level, which closes any real gap or makes it far too narrow.", "The magnetic order is undecided, since the lowest states are too close to rank with confidence.", "r²SCAN puts europium's filled 4f states too high, which often closes a gap, and then makes its magnetic order unreliable. In that functional the crystal's electrons nearly fill whole bands, so the real one may well be a semiconductor."]}, "run_times": {"this_property": ["HSE06 single point with band energies, 3 runs (10 atoms, 5×5×5 k-mesh, spin-polarised): from 8.3 min (bands at 13 k-points) to 22 min (bands at 7 k-points) on 16 vCPUs, summing to 50 min.", "PBEsol+U single point, 2 runs (10 atoms, 3×3×3 k-mesh, spin-polarised): 22 to 98 s each on 4 vCPUs (Intel Xeon).", "PBEsol+U search for the lowest filling of the orbitals (10 atoms, 3×3×3 k-mesh, spin-polarised, light settings): 2.3 min on 4 vCPUs (Intel Xeon).", "HSE06 single point with band energies, with its SCF unconverged, 2 runs (10 atoms, 5×5×5 k-mesh, spin-polarised): 2.0 min (bands at 13 k-points) and 2.3 min (bands at 7 k-points) on 16 vCPUs (Intel Xeon).", "Together these used 15 vCPU-hours."]}}